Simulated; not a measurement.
{"formula": "Fr2NaMoF6", "space_group": "Fm-3m", "property": "a calculation that gave no result", "of": {"calculation": "magnetocrystalline anisotropy", "settings": {"functional": "r2SCAN", "self-consistent": false}}, "method": {"name": "magnetocrystalline anisotropy, for the crystal as relaxed in r²SCAN+U (U = 2.7 eV on Mo)", "program": "dft"}, "notes": ["The remaining notes are on the crystal's structure and ground state.", "Nearly all the compounds of Fr from which the hull is built are copies of like elements' compounds, so a missing competing phase is likelier than usual.", "The gap in r²SCAN+U may be too narrow, but a U on Mo or W can also open a gap in a crystal that is really a metal.", "r²SCAN+U can choose the wrong magnetic order, or give one to a crystal that really has none."], "caution": "The crystal's structure or ground state is in some doubt; see the notes after the results.", "structure": {"cell": {"a": 8.978}, "sites": [["Fr", "8c", 0.25, 0.25, 0.25], ["Na", "4a", 0, 0, 0], ["Mo", "4b", 0.5, 0.5, 0.5], ["F", "24e", 0.268, 0, 0]], "relaxed_in": "r²SCAN+U (U = 2.7 eV on Mo)", "starting_structure": "a guess, made by putting other elements into another crystal's structure, with its cell estimated from like compounds, by learned potentials and a fit to DFT's volumes"}, "ground_state": {"method": "r²SCAN+U", "program": "dft", "energy_above_hull_meV_per_atom": 0, "magnetic_order": "ferromagnetic", "kind_of_order_is_decided_in_this_method": false}, "notes_on_the_results": {"notes": ["It gave no orbital moments. In r²SCAN the spin moments within atomic spheres are Mo 1.74, F 0.04 μB. This calculation leaves out the U, so its moments and gap differ from the ground state's. The net spin moment gives μ₀M = 0.19 T. Without spin–orbit coupling, and on a rough k-mesh, the gap is about 3.1 eV. The crystal and its order are cubic, so to second order in the coupling no direction is favoured. The fourth-order constant that is left isn't calculated. No orbital moments are given, since they come from second variation, which fails for this crystal. The finest k-mesh has 64 points, with a smearing of 0.05 eV.", "The remaining notes are on the crystal's structure and ground state.", "The magnetic order is undecided, since the lowest states are too close to rank with confidence.", "The gap depends on the order: in r²SCAN+U and on the same k-points, another state, with opposed spins and no net moment, has a gap that is 0.11 eV wider."]}, "run_times": {"this_calculation": ["r²SCAN single point with force-theorem magnetic anisotropy, stopped by an error (10 atoms, 4×4×4 k-mesh, spin-polarised): 14 s on 16 vCPUs (Intel Xeon).", "r²SCAN single point (10 atoms, 4×4×4 k-mesh, spin-polarised): 17 s on 4 vCPUs (Intel Xeon).", "Together these used 4.9 vCPU-minutes."]}}